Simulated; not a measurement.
{"formula": "Lu2O2(SO4)", "space_group": "C2/c", "property": "electric field gradients and quadrupole couplings", "method": {"name": "r²SCAN", "program": "dft", "known_error": "In our tests on 74 crystals, 83 quadrupole couplings of various elements lay typically 10% from the measured ones, and within 25% four times in five, though small ones can be far off."}, "notes": ["The gradients are for atoms at rest. Vzz is the tensor's principal value of largest size. A coupling is the size of eQVzz/h, for the isotope's tabulated quadrupole moment Q (Stone, IAEA, INDC(NDS)-0833, 2021). A site's number counts its element's sites in the structure's order.", "Spin–orbit coupling is left out, which can move the gradients at and beside Lu. In our tests it moved some heavy elements' by next to nothing, and Bi's in Bi₂Se₃ by over half.", "The remaining notes are on the crystal's structure and ground state.", "The gap in r²SCAN is typically 20 to 30% too narrow, by our tests."], "caution": "The crystal's structure or ground state is in some doubt; see the notes after the results.", "structure": {"cell": {"a": 13.087, "b": 4.11, "c": 7.904, "beta": 108.33}, "sites": [["Lu", "8f", 0.173, 0.0108, 0.0847], ["S", "4e", 0, 0.4441, 0.25], ["O", "8f", -0.0002, 0.2294, 0.4015], ["O", "8f", 0.0968, 0.3532, 0.8006], ["O", "8f", 0.2447, 0.4781, 0.6231]], "relaxed_in": "r²SCAN", "starting_structure": "a guess, made by putting other elements into another crystal's structure, and relaxing or resizing it with learned potentials"}, "values": {"sites": {"Lu": {"Vzz_1e21_V_per_m2": 17.7, "asymmetry": 0.21, "isotope": "175Lu", "quadrupole_coupling_size_MHz": 1491, "highest_NQR_line_MHz": 318}, "S": {"Vzz_1e21_V_per_m2": 1.17, "asymmetry": 0.26, "isotope": "33S", "quadrupole_coupling_size_MHz": 1.97, "highest_NQR_line_MHz": 0.995}, "O1": {"Vzz_1e21_V_per_m2": 13.0, "asymmetry": 0.46, "Vzz_axis": "towards a neighbouring S", "isotope": "17O", "quadrupole_coupling_size_MHz": 8.08, "highest_NQR_line_MHz": 2.33}, "O2": {"Vzz_1e21_V_per_m2": 12.8, "asymmetry": 0.11, "Vzz_axis": "towards a neighbouring S", "isotope": "17O", "quadrupole_coupling_size_MHz": 7.93, "highest_NQR_line_MHz": 2.37}, "O3": {"Vzz_1e21_V_per_m2": -1.89, "asymmetry": 0.72, "Vzz_axis": "at 38° to its shortest bond (to Lu)", "isotope": "17O", "quadrupole_coupling_size_MHz": 1.17, "highest_NQR_line_MHz": 0.324}}}, "ground_state": {"method": "r²SCAN", "program": "dft", "energy_above_hull_meV_per_atom": 0, "magnetic_order": "none"}, "notes_on_the_results": {"notes": ["By Löwdin's projections, O1's p orbital along the axis of Vzz holds 1.44 electrons, and the two across it 1.78 each on average; O2's p orbital along the axis of Vzz holds 1.44 electrons, and the two across it 1.77 each on average; O3's p orbital along the axis of Vzz holds 1.70 electrons, and the two across it 1.66 each on average. These counts move charge from anions to cations, so they compare only between sites with like neighbours, and to about 0.03 electron. In our tests such counts followed large changes of a gradient, but not always those of about 10%.", "The remaining notes are on the crystal's structure and ground state.", "Learned potentials relaxed some other structures of this formula and put them higher, and DFT didn't calculate them, so one may still be lower."]}, "run_times": {"this_property": ["r²SCAN single point with electric field gradients (18 atoms, 200 k-points): 10 s on 16 vCPUs (Intel Xeon).", "r²SCAN single point (18 atoms, 200 k-points): 17 s on 16 vCPUs (Intel Xeon).", "Together these used 7.2 vCPU-minutes."]}}